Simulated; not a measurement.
{"formula": "PbTiO3", "space_group": "C2/c", "property": "point defect", "of": {"defect": "Ni on Ti's site", "site": ["Ti", "4e", 0, 0.6977, 0.25]}, "method": {"name": "HSE06 supercell at one k-point, with the atoms held where r²SCAN left them after a search in PBEsol, and corrected for its size", "program": "VASP 6.6.1, with our DFT code for the band gap and the permittivities, and pydefect 0.10.1 for the correction", "known_error": "Twelve levels of V to Ni in five semiconductors, none an oxide or halide, lay 0.2 eV too near the valence band on average and up to 0.75."}, "notes": ["Only the nearest neighbours are listed, so longer bonds may be left out.", "The remaining notes are on the crystal's structure and ground state.", "In a wide-gap oxide of Ti, V, Nb, Ta, Mo or W, the gap in r²SCAN is typically 0 to 15% below the measured edge of absorption, by our tests."], "caution": "Some of these results are doubtful; see the notes after them.", "structure": {"cell": {"a": 10.282, "b": 11.968, "c": 5.163, "beta": 88.39}, "sites": [["Pb", "8f", 0.1973, 0.1523, 0.2499], ["Ti", "4e", 0, 0.4304, 0.25], ["Ti", "4e", 0, 0.6977, 0.25], ["O", "8f", 0.0962, 0.4388, 0.9158], ["O", "8f", 0.102, 0.323, 0.4198], ["O", "8f", 0.1381, 0.2159, 0.8516]], "relaxed_in": "r²SCAN", "starting_structure": "a calculated one from the Alexandria database"}, "values": {"host_band_gap_eV": 3.85, "stable_charges": [4, 2, 0, -1, -2, -4], "further_charges_may_be_stable": true, "transition_levels": [{"charges": "+4/+2", "above_valence_band_eV": 0.23, "below_conduction_band_eV": 3.62}, {"charges": "+2/0", "above_valence_band_eV": 0.56, "below_conduction_band_eV": 3.3}, {"charges": "0/-1", "above_valence_band_eV": 1.09, "below_conduction_band_eV": 2.76}, {"charges": "-1/-2", "above_valence_band_eV": 1.32, "below_conduction_band_eV": 2.53}, {"charges": "-2/-4", "above_valence_band_eV": 3.84, "below_conduction_band_eV": 0.01}]}, "ground_state": {"method": "r²SCAN", "program": "our DFT code", "energy_above_hull_meV_per_atom": 44, "magnetic_order": "none"}, "notes_on_the_results": {"notes": ["Charges from +4 to −4 were calculated, in a supercell of 60 atoms whose images lie 9.5 Å apart. There, at one mean-value k-point, away from Γ, VASP relaxed 48 defect structures with PBEsol, and then, with r²SCAN, the best at each charge that the defect held. A relaxation stops, often at its first step in the second functional, once it is predicted to gain under 4 meV more in the first or 8 meV in the second, and that gain is counted. One that runs out of steps may have up to 50 meV left. The size correction (after Kumagai and Oba) uses a static permittivity of 22 to 56 by axis. Of two sites it is on the one that is lowest at a charge of −2, by 0.04 eV in PBEsol. Its other charges were started only there, and on another site its levels may differ.", "VASP then ran HSE06 on nine of the defect's structures and on the perfect cell, with the atoms held. Those are the states that were stable in r²SCAN or might become so, with any other spin that lay lowest in PBEsol but that neither of the two could hold, and the hybrid hasn't tested any other charge. The valence-band top is the perfect cell's highest level, moved by r²SCAN's step from its k-point to the true top, and the gap of 3.9 eV is HSE06's by our DFT code. These values leave out spin–orbit coupling, which narrows the ground state's gap by 0.09 eV.", "As the Fermi level rises through the gap, the defect's charge goes from +4 to +2, then 0, then −1, then −2, then −4. (+4/+2) lies 0.23 eV above the valence-band top and 3.62 eV below the conduction-band bottom. It takes more than one electron at once (negative U), and there the charge +3 lies 0.18 eV higher. (+2/0) lies 0.56 eV above the valence-band top and 3.30 eV below the conduction-band bottom. It takes more than one electron at once (negative U), and there the charge +1 lies 0.20 eV higher. (0/−1) lies 1.09 eV above the valence-band top and 2.76 eV below the conduction-band bottom. (−1/−2) lies 1.32 eV above the valence-band top and 2.53 eV below the conduction-band bottom. (−2/−4) lies 3.84 eV above the valence-band top and 0.01 eV below the conduction-band bottom. It takes more than one electron at once, but there the charge −3 lies 0.04 eV higher, so near that a negative U isn't shown.", "Counting from the valence-band top, the study from r²SCAN's energies, in the same gap, has (+4/+3) at 0.33 eV; (+3/+2) at 0.33 eV; (+2/0) at 0.59 eV; (0/−1) at 1.56 eV; (−1/−2) at 1.74 eV; (−2/−4) at 3.49 eV.", "At a charge of −2, with two unpaired electrons and 86% of the atoms' spin on one Ni, it has 6 O at 1.99 to 2.15 Å, where Ti had 6 O at 1.84 to 2.10 Å. At a charge of −1, with one unpaired electron and 79% of the atoms' spin on one Ni, it has 6 O at 1.89 to 2.12 Å, where Ti had 6 O at 1.84 to 2.10 Å. At a charge of −4, it has 2 O at 1.81 to 1.85 Å, where Ti had 6 O at 1.84 to 2.10 Å (of which 4 O are now 2.43 to 3.42 Å away), and lies 1.2 Å off the site. At a charge of 0, it has 6 O at 1.87 to 1.92 Å, where Ti had 6 O at 1.84 to 2.10 Å. At a charge of +2, it has 6 O at 1.84 to 1.92 Å, where Ti had 6 O at 1.84 to 2.10 Å, and one Pb atom has moved 0.7 Å towards the defect's site.", "At a charge of +3, HSE06 leaves a force of 0.8 eV/Å, net of any in the perfect cell, on an atom of a localised state that misses being stable by 0.18 eV, so that state might gain up to some tenths of an eV by relaxing.", "Where Ni has a partly filled d or f shell, its levels are less sure, since its structures and spins come from semilocal functionals, and a hybrid too can misplace such a shell. That near the valence-band top, and at so high a charge, (+4/+2) may not lie in the gap at all, given the error of the correction for the cell's size. That near the conduction-band bottom, and at so high a charge, (−2/−4) may not lie in the gap at all, given the error of the correction for the cell's size.", "The charge −1 is stable by only 0.11 eV, which is within this method's error, so it may not be stable at all. In the study in r²SCAN, the last hole at a charge of +4 is bound hardly more deeply, if at all, than one that traps itself in the perfect crystal, which gains 0.37 eV with its self-interaction avoided. So it may belong or pass to the host, and that charge may not be stable. In the study in r²SCAN, the last electron at a charge of −4 is bound hardly more deeply, if at all, than one that traps itself in the perfect crystal, which gains 0.45 eV with its self-interaction avoided. So it may belong or pass to the host, and that charge may not be stable. In such a compound of Pb and Ti, HSE06's gap may be too wide as well as too narrow, and the levels' depths err with it.", "The remaining notes are on the crystal's structure and ground state.", "The crystal's relaxation moved far from the starting structure.", "The crystal lies 44 meV per atom above another structure of this formula, a measured one (COD 2107521) in space group P4mm."]}, "run_times": {"this_property": ["Our DFT code, r²SCAN single point (20 atoms, 30 k-points): 6 s on 4 vCPUs (AMD EPYC).", "Our DFT code, HSE06 single point with band energies (20 atoms, 16 k-points, bands at 3 k-points): 80 s on 16 vCPUs (Intel Xeon).", "Our DFT code, r²SCAN single point with band energies (20 atoms, 54 k-points, bands at 4 k-points): 16 s on 4 vCPUs (Intel Xeon).", "Our DFT code, r²SCAN DFPT Γ-point phonons, permittivity and Born charges with their ground state (20 atoms, 30 k-points, further k-points of its own for the field's response): 29 s on 16 vCPUs (AMD EPYC).", "pydefect, finite-size charge corrections, 63 runs: 2 to 3 s each on 4 vCPUs, summing to 2.2 min.", "Its runs, timed or not, include those on the perfect crystal, and the semilocal search for the defect's structures."]}}